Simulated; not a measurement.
{"formula": "Rb6OSe2", "space_group": "P-3m1", "property": "refractive index and optical absorption", "method": {"name": "r²SCAN+rVV10 by independent particles, moved to HSE06's gap, without excitons, local fields, phonons or spin–orbit coupling", "program": "dft", "known_error": "In our tests on 54 crystals with direct gaps over 1.2 eV, it missed the refractive index measured below the gap by 3% on average, while Abbe numbers were about a quarter too high, and absorption near the edge was often only half the measured."}, "notes": ["The onsets share the error of HSE06's gap. In our tests on 150 semiconductors to which it gave 1 to 4 eV, HSE06 missed the measured gap by 0.3 eV on average, and was up to about 1 eV too narrow in ionic ones.", "The remaining notes are on the crystal's structure and ground state.", "The gap in r²SCAN+rVV10 is typically 20 to 30% too narrow, by our tests."], "structure": {"cell": {"a": 7.579, "c": 5.785}, "sites": [["Rb", "6i", 0.1761, 0.8239, 0.2348], ["O", "1a", 0, 0, 0], ["Se", "2d", "1/3", "2/3", 0.747]], "relaxed_in": "r²SCAN+rVV10", "starting_structure": "a guess, made by putting other elements into another crystal's structure, and relaxing or resizing it with learned potentials"}, "values": {"refractive_index_at_long_wavelengths": 1.89, "electronic_permittivity": 3.58, "refractive_index_at_589_nm": 1.98, "refractive_index_at_589_nm_by_polarisation": {"across c": 1.97, "along c": 2.0}, "birefringence_at_long_wavelengths": 0.021, "birefringence_at_589_nm": 0.033, "abbe_number": null, "onset_of_direct_absorption_at_1_per_μm_eV": 2.75, "onset_above_band_gap_eV": 0.07, "onset_of_direct_absorption_at_10_per_μm_eV": 3.67, "direct_absorption_at_589_nm_per_μm": 0, "efficiency_of_an_ideal_solar_cell_0.5_μm_thick_by_direct_absorption_percent": 7.3}, "ground_state": {"method": "r²SCAN+rVV10", "program": "dft", "energy_above_hull_meV_per_atom": 0, "magnetic_order": "none"}, "notes_on_the_results": {"notes": ["Every transition is moved up by 0.72 eV, which makes the least direct gap 2.68 eV, as in HSE06. That is also its band gap.", "The transition across r²SCAN+rVV10's least direct gap, at Γ, is allowed: its Kane energy 2|p|²/m is 1.19 eV, as a mean over polarisations (1.8 across c and 0.00 along c). That is summed over the 2 transitions within about 0.03 eV of the lowest.", "Some polarisation reaches 1 per μm at 2.71 eV, and at 3.01 eV all of them do, a spread of 0.29 eV. By axis, it is first reached at 2.71 eV across c and 3.01 eV along c.", "Up to 10 eV, the mean ε₂, smoothed by 0.1 eV, has peaks of 1.6 at 3.9 eV, 5.8 at 5.9 eV and 2.2 at 9.6 eV.", "The mean index rises by 0.0892 from 656 to 486 nm, for an Abbe number of 11.0, which doesn't count, since the crystal absorbs at or near those wavelengths.", "Sunlight (AM1.5G) offers 4.2 mA/cm² above the band gap of 2.68 eV, of which a film 500 nm thick on a mirror, with no reflection at its front, absorbs 3.4. With only the radiative loss of a perfect absorber with that gap, a film's efficiency would be 7.3%."]}, "run_times": {"this_property": ["HSE06 single point with band energies (9 atoms, 36 k-points, bands at 2 k-points): 14 s on 16 vCPUs (Intel Xeon).", "r²SCAN+rVV10 single point with independent-particle optics (9 atoms, 80 k-points, 97 bands, k·p interpolation between the k-points): 33 s on 4 vCPUs (Intel Xeon).", "r²SCAN+rVV10 single point with independent-particle optics (9 atoms, 80 k-points, 1 k-point for the optics, 18 empty bands): 24 s on 4 vCPUs (Intel Xeon).", "Together these used 7.5 vCPU-minutes."]}}